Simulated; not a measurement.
{"formula": "CsBiZnSe3", "space_group": "P2_1/m", "property": "relaxed structure and formation energy", "method": {"name": "r²SCAN+rVV10", "program": "dft"}, "notes": ["A learned potential took the relaxation's first steps, and DFT finished it. No distortion of lower symmetry was looked for, except any that an order of spins or orbitals brings, so the crystal may be unstable against one.", "The values with spin–orbit coupling rest on a further run, with no atom moved. All the others leave it out. In our tests on four compounds of Pb, formation energies lay 0.12 eV per atom below measured enthalpies on average without the coupling, and 0.03 below with it.", "The hull is built from a list of measured and predicted phases of these elements, in the same method. Most of those were relaxed by a learned potential and then loosely by DFT, which in a few left the potential's cell as it was.", "Without spin–orbit coupling, which lowers free atoms of Tl, Pb, Bi and Po, the cohesive energy is too high.", "A label such as Se1 counts that element's sites, in the structure's order.", "The formation energy is relative to bcc Cs, rhombohedral Bi, hcp Zn and trigonal Se.", "Our list of phases has no other structure of this formula, so none was compared.", "Without spin–orbit coupling, the gap in r²SCAN+rVV10 of a compound of Pb, Bi or Po can be far wider than the real one, as it is in PbTe and Bi₂Te₃.", "With spin–orbit coupling a gap in r²SCAN+rVV10 is usually too narrow, so it needn't be nearer the real one than the gap without."], "values": {"formation_energy_eV_per_atom": -0.886, "energy_above_hull_meV_per_atom": 21, "cohesive_energy_eV_per_atom": 3.07, "band_gap_eV": 1.95, "gap_is_direct": false, "least_direct_gap_eV": 2.22, "density_g_per_cm3": 5.52, "volume_Å3_per_atom": 32.32, "magnetic_order": "none", "formation_energy_with_spin_orbit_eV_per_atom": -0.836, "band_gap_with_spin_orbit_eV": 1.33, "least_direct_gap_with_spin_orbit_eV": 1.53, "dimensions_of_bonding": 3, "is_polar": false, "nearest_neighbours_Å": {"Zn–Se": 2.44, "Bi–Se": 2.77, "Cs–Se": 3.61}, "neighbours": {"Cs": "7 Se at 3.61 to 3.68 Å", "Bi": "6 Se at 2.77 to 3.18 Å [BiSe₆ octahedron, uneven bonds, angles 84 to 95°]", "Zn": "4 Se (1 at 2.44, 1 at 2.52 and 2 at 2.53 Å) [ZnSe₄ tetrahedron, angles 104 to 113°]", "Se1": "1 Zn at 2.44 Å, 2 Bi at 2.93 Å and 3 Cs (1 at 3.63 and 2 at 3.68 Å)", "Se2": "3 Bi (1 at 2.77 and 2 at 2.97 Å) and 2 Cs at 3.61 Å", "Se3": "3 Zn (1 at 2.52 and 2 at 2.53 Å), 1 Bi at 3.18 Å and 2 Cs at 3.66 Å"}, "shortest_distances_of_other_pairs_Å": {"Zn–Zn": 3.1, "Bi–Zn": 3.59}, "lowest_mixture_of_other_formulas": [{"formula": "Cs2Bi2ZnSe5", "space_group": "Pnma", "share_of_atoms": 0.833, "formation_energy_eV_per_atom": -0.922}, {"formula": "ZnSe", "space_group": "F-43m", "share_of_atoms": 0.167, "formation_energy_eV_per_atom": -0.828, "structure_is_from": "the Materials Project"}], "energy_above_that_mixture_meV_per_atom": 21}, "structure": {"cell": {"a": 9.798, "b": 4.187, "c": 10.028, "beta": 109.46}, "sites": [["Cs", "2e", 0.2043, 0.25, 0.2455], ["Bi", "2e", 0.6658, 0.25, 0.1297], ["Zn", "2e", 0.0827, 0.25, 0.6117], ["Se", "2e", 0.123, 0.25, 0.8652], ["Se", "2e", 0.5356, 0.25, 0.8385], ["Se", "2e", 0.8183, 0.25, 0.4637]], "relaxed_in": "r²SCAN+rVV10", "before_relaxation": {"source": "a calculated one from the Alexandria database", "space_group": "P2_1/m", "cell": {"a": 10.011, "b": 4.258, "c": 10.282, "beta": 109.65}, "sites": [["Cs", "2e", 0.1996, 0.25, 0.2394], ["Bi", "2e", 0.6623, 0.25, 0.1339], ["Zn", "2e", 0.0838, 0.25, 0.6082], ["Se", "2e", 0.1302, 0.25, 0.86], ["Se", "2e", 0.5412, 0.25, 0.8463], ["Se", "2e", 0.8193, 0.25, 0.467]]}}, "notes_on_the_results": {"notes": ["Through its 6 Se, Bi shares edges with 4 Bi and 2 Zn, and a corner with 1 Zn. Through its 4 Se, Zn shares edges with 2 Bi and 2 Zn, and corners with 1 Bi and 2 Zn (Zn–Se–Zn 112°). That count leaves out Cs.", "No moments survive from a start with parallel spins.", "The band gap is indirect, from a point near k = (0, 0.17, 0.5) to the zone-boundary point k = (0.5, 0, −0.5). The least direct gap lies at the zone-boundary point k = (0.5, 0, 0). Here k is in the reciprocal axes of the conventional cell."], "on_the_method": {"known_error": "On compounds with a large volume per atom in our tests, it missed measured formation enthalpies by 0.06 eV per atom and volumes by 1.7% on average. Its competing phases and elements may have used any of our builds. Put on one zero, their energies agreed within 0.13 meV per atom in nine of ten, but about one magnetic run in fifty ended in another state."}}, "run_times": {"relaxation_and_ground_state": ["The learned potential PET-MAD, first guess at the structure, which DFT may not use (12 atoms): 11 s on 4 vCPUs (AMD EPYC).", "r²SCAN+rVV10 single point, 2 runs (12 atoms): 15 s (16 k-points) and 28 s (24 k-points, spin-polarised) on 4 vCPUs (Intel Xeon).", "r²SCAN+rVV10 single point (12 atoms, 100 k-points): 12 s on 16 vCPUs (Intel Xeon).", "r²SCAN+rVV10 relaxation (12 atoms, 24 k-points, 8 steps): 33 s on 16 vCPUs (Intel Xeon).", "r²SCAN+rVV10 single point with band energies, 2 runs (12 atoms, 24 k-points): 13 s (bands at 70 k-points) and 15 s (bands at 43 k-points) on 16 vCPUs (Intel Xeon).", "r²SCAN+rVV10+SOC single point with band energies, 2 runs (12 atoms, 16 k-points): 23 s (with a search for the band edges over many further k-points) and 24 s (bands at 14 k-points) on 16 vCPUs (Intel Xeon).", "Together these used 36 vCPU-minutes."]}}